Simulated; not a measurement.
{"formula": "Ta2Nb5Pd2", "space_group": "P-1", "property": "optical response and colour of a metal", "method": {"name": "r²SCAN", "program": "dft", "known_error": "In our tests on 21 metals, its reflectance near 633 nm missed the measured one by 4 percentage points in the median, but by 19 to 28 in copper, TiN and AuAl₂, and in an earlier test by 38 in VN."}, "notes": ["The spectrum is that of independent particles, without local fields or spin–orbit coupling. The free electrons' damping isn't calculated, but taken as 0.1 eV. The transitions between bands are smeared by 0.1 eV, and their lifetimes, which would smooth peaks and dips, are left out.", "A reflectance is a flat surface's at normal incidence, and the colour is that of its mirror reflection in daylight. They and ε are means over polarisations. The film is free-standing and has that mean ε, and the sunlight is AM1.5G. The sphere is far smaller than the wavelength, and a value for a range is a mean over photon energy.", "The lowest plasmon is taken as the first energy at which ε₁ rises through zero with an ε₂ under 2, or under 5 if that zero is sharp. The strongest peak of energy loss can lie far higher. Over 8 eV ε₁ often grazes zero, so the plasmon can be many eV wide, and another zero could have counted. Its energy hasn't been tested against measurement."], "structure": {"cell": {"a": 2.798, "b": 7.189, "c": 7.937, "alpha": 99.65, "beta": 91.48, "gamma": 99.78}, "sites": [["Ta", "2i", 0.3207, 0.9917, 0.6663], ["Nb", "1a", 0, 0, 0], ["Nb", "2i", 0.127, 0.3369, 0.551], ["Nb", "2i", 0.4538, 0.3412, 0.207], ["Pd", "2i", 0.192, 0.679, 0.1233]], "relaxed_in": "r²SCAN", "starting_structure": "a calculated one from the Alexandria database"}, "values": {"unscreened_plasma_energy_of_free_electrons_eV": 4.16, "least_unscreened_plasma_energy_over_polarisations_eV": 3.83, "polarisation_of_plasmon_and_onset": "in the direction in which the crystal conducts best", "lowest_plasmon_eV": 13.01, "interband_onset_eV": null, "reflectance_percent": {"450 nm": 57, "550 nm": 61, "633 nm": 65, "650 nm": 66}, "permittivity_at_633_nm": {"ε1": -9.2, "ε2": 25}, "interband_ε2": {"0.5 eV": 147, "0.75 eV": 92, "1 eV": 62, "1.25 eV": 47, "1.5 eV": 37, "2 eV": 25, "3 eV": 18, "5 eV": 13}, "plasmonic_quality_−ε1/ε2_at_633_nm": 0.36, "colour_CIELAB": {"L*": 83, "a*": 1, "b*": 4, "C*": 4}, "sunlight_absorbed_by_an_opaque_piece_percent": 32, "daylight_through_a_10_nm_film_percent": 18, "width_of_hyperbolic_range_eV": 0.0, "absorption_of_a_small_sphere_in_water_um2_per_um3": {"400 to 700 nm": 12, "700 to 1350 nm": 3.1}, "mean_interband_ε2_from_800_to_2500_nm": 71}, "ground_state": {"method": "r²SCAN", "program": "dft", "energy_above_hull_meV_per_atom": 46, "magnetic_order": "none"}, "notes_on_the_results": {"notes": ["The free electrons' plasma energy is 4.16 eV (4.5 at 38° from c, 4.1 at 41° from a and 3.8 at 26° from b). The plasmon is given for light polarised in the direction in which the crystal conducts best. With the transitions between bands, the lowest plasmon lies at 13.01 eV, where that polarisation's ε₁ rises through zero and ε₂, with the free electrons' part, is 1.9.", "For light polarised in the direction in which the crystal conducts best, the ε₂ of the transitions between bands is already over 1 at 0.3 eV, the lowest energy that is looked at, so no onset is given. A clear window, in which it stays under 1 just above the plasmon, is looked for only where the plasmon lies under 5 eV.", "The absorption of a small sphere of it in water has no strong, clear peak between 0.5 and 5 eV, but rises to 40 μm² per μm³ by 5 eV. The sphere's plasmon needs ε₁ near −3.5 and a small ε₂."]}, "run_times": {"this_property": ["r²SCAN single point with independent-particle optics (9 atoms, 440 k-points, 220-point k-mesh for the optics, 158 bands, k·p interpolation between the k-points): 70 s on 16 vCPUs (AMD EPYC)."]}}